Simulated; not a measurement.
{"formula": "SrMgI4", "space_group": "P2/m", "property": "electric field gradients and quadrupole couplings", "method": {"name": "r²SCAN+rVV10", "program": "dft", "known_error": "In our tests on 74 crystals, 83 quadrupole couplings of various elements lay typically 10% from the measured ones, and within 25% four times in five, though small ones can be far off."}, "notes": ["The gradients are for atoms at rest. Vzz is the tensor's principal value of largest size. A coupling is the size of eQVzz/h, for the isotope's tabulated quadrupole moment Q (Stone, IAEA, INDC(NDS)-0833, 2021). A site's number counts its element's sites in the structure's order.", "Spin–orbit coupling is left out, which can move the gradients at and beside I. In our tests it moved some heavy elements' by next to nothing, and Bi's in Bi₂Se₃ by over half.", "The remaining notes are on the crystal's structure and ground state.", "The gap of a halide in r²SCAN+rVV10 is typically 25 to 35% too narrow, by our tests.", "With spin–orbit coupling a gap in r²SCAN+rVV10 is usually too narrow, so it needn't be nearer the real one than the gap without."], "caution": "Some of these results are doubtful; see the notes after them.", "structure": {"cell": {"a": 6.925, "b": 4.386, "c": 7.836, "beta": 88.97}, "sites": [["Sr", "1a", 0, 0, 0], ["Mg", "1f", 0, 0.5, 0.5], ["I", "2m", 0.2406, 0, 0.6407], ["I", "2n", 0.2608, 0.5, 0.1951]], "relaxed_in": "r²SCAN+rVV10", "starting_structure": "a calculated one, made by putting other elements into a structure from the Materials Project or the Crystallography Open Database and relaxing it with the learned potential PET-OMat"}, "values": {"sites": {"Sr": {"Vzz_1e21_V_per_m2": -2.5, "asymmetry": 0.2, "isotope": "87Sr", "quadrupole_coupling_size_MHz": 18.4, "highest_NQR_line_MHz": 3.06}, "Mg": {"Vzz_1e21_V_per_m2": 0.188, "asymmetry": 0.46, "isotope": "25Mg", "quadrupole_coupling_size_MHz": 0.905, "highest_NQR_line_MHz": 0.262}, "I1": {"Vzz_1e21_V_per_m2": 13.0, "asymmetry": 0.86, "Vzz_axis": "along b", "isotope": "127I", "quadrupole_coupling_size_MHz": 216, "highest_NQR_line_MHz": 58.6}, "I2": {"Vzz_1e21_V_per_m2": 11.2, "asymmetry": 0.68, "Vzz_axis": "towards a neighbouring Mg", "isotope": "127I", "quadrupole_coupling_size_MHz": 186, "highest_NQR_line_MHz": 51.8}}}, "ground_state": {"method": "r²SCAN+rVV10", "program": "dft", "energy_above_hull_meV_per_atom": 40, "magnetic_order": "none"}, "notes_on_the_results": {"notes": ["By Löwdin's projections, I1's p orbital along the axis of Vzz holds 1.82 electrons, and the two across it 1.86 each on average; I2's p orbital along the axis of Vzz holds 1.81 electrons, and the two across it 1.82 each on average. These counts move charge from anions to cations, so they compare only between sites with like neighbours, and to about 0.03 electron. In our tests an imbalance of under 0.2 electron followed the gradient poorly.", "Where the asymmetry is near 1, Vzz's sign and axis say little."]}, "run_times": {"this_property": ["r²SCAN+rVV10 single point with electric field gradients (6 atoms, 168 k-points): 21 s on 4 vCPUs (Intel Xeon).", "r²SCAN+rVV10 single point (6 atoms, 168 k-points): 32 s on 4 vCPUs (Intel Xeon).", "Together these used 3.5 vCPU-minutes."]}}